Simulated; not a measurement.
{"formula": "CsRbK2OBr2", "space_group": "I4mm", "property": "orbital make-up of the electronic states", "method": {"name": "r²SCAN+rVV10, with Löwdin's projections of the states", "program": "our DFT code", "known_error": "In our tests on 61 crystals, our DFT code and VASP agreed within 0.05 eV on a centre and 1 point on a share nine times in ten, but another choice of orbitals often changes a share by 10 to 60% of itself, and typically moves a centre by 0.1 eV, or by 0.3 for an early metal's d and 0.7 for a metal's p."}, "notes": ["Our DFT code projects the states on free atoms' orbitals, made orthogonal by Löwdin's method, and our own script averages over energy, so counts and shares are approximate.", "A shell's centre is the mean energy of the middle 80% of its filled states, over all its element's atoms, and its marks are the means around their 10% and 90% points. Its count includes its share of the bonds, so a formally empty shell has one too.", "What a shell has below the lowest energy that is counted, as in the 2s bands of N, O and F, is left out, so its count can be short.", "Energies are from the valence-band top, and states are counted down to −12 eV, or −17 for Cs 5p, Rb 4p and K 3p. A shell may have gaps between its marks, so its centre is a mean and needn't be a level. Weight in a distant band can pull a mark far out, and the centre too.", "The shares of the highest filled and the lowest empty state are means over any states that are degenerate with them. Those within 0.3 eV can differ, since a flatter band nearby can outweigh that state.", "The empty d shell of Cs isn't projected on, so the other atoms' shares take in part of that weight.", "These states are calculated without spin–orbit coupling, which would split Br 4p, Cs 5p and Rb 4p.", "The remaining notes are on the crystal's structure and ground state.", "The gap in r²SCAN+rVV10 is typically 20 to 30% too narrow, by our tests."], "caution": "Some of these results are doubtful; see the notes after them.", "structure": {"cell": {"a": 5.19, "c": 17.377}, "sites": [["Cs", "2a", 0, 0, 0], ["Rb", "2a", 0, 0, 0.3116], ["K", "4b", 0, 0.5, 0.1569], ["O", "2a", 0, 0, 0.1582], ["Br", "2a", 0, 0, 0.5208], ["Br", "2a", 0, 0, 0.7882]], "relaxed_in": "r²SCAN+rVV10", "starting_structure": "a calculated one from the Open Quantum Materials Database"}, "values": {"filled_shells": {"Cs 5p": {"electrons_per_atom": 5.9, "centre_eV": -9.19, "lower_mark_eV": -9.4, "upper_mark_eV": -8.9}, "Rb 4p": {"electrons_per_atom": 6.0, "centre_eV": -11.91, "lower_mark_eV": -12.0, "upper_mark_eV": -11.7}, "K 3p": {"electrons_per_atom": 6.0, "centre_eV": -13.75, "lower_mark_eV": -14.0, "upper_mark_eV": -13.2}, "O 2p": {"electrons_per_atom": 5.4, "centre_eV": -0.4, "lower_mark_eV": -0.8, "upper_mark_eV": -0.1}, "Br 4p": {"electrons_per_atom": 5.7, "centre_eV": -3.81, "lower_mark_eV": -4.0, "upper_mark_eV": -3.6}}, "shares_within_0.3_eV_of_the_valence_band_top_percent": {"O 2p": 91, "the rest": 8}, "shares_within_0.3_eV_of_the_conduction_band_bottom_percent": {"Br 4p": 2, "O 2p": 1, "the rest": 97}, "shares_of_the_highest_filled_state_percent": {"O 2p": 94, "the rest": 6}, "shares_of_the_lowest_empty_state_percent": {"the rest": 99}}, "ground_state": {"method": "r²SCAN+rVV10", "program": "our DFT code", "energy_above_hull_meV_per_atom": 4, "magnetic_order": "none"}, "notes_on_the_results": {"notes": ["The highest energy at which Cs 5p holds most of the states is −8.92 eV, and the next band begins 4.75 eV above that. The highest energy at which Rb 4p holds most of the states is −11.67 eV, and the next band begins 2.20 eV above that. The highest energy at which K 3p holds most of the states is −12.92 eV, and the next band begins 0.85 eV above that.", "The rest of the states lies in shells that aren't named, such as most elements' outer s, or in no orbital, as between the atoms. At the conduction-band bottom it is so large that the named shells are a poor description. Most metals' empty p shells aren't projected on, so their neighbours' counts and shares take in part of that weight."]}, "run_times": {"this_property": ["Our DFT code, r²SCAN+rVV10 single point with density of states (7 atoms, 5×5×5 k-mesh, 11×11×11 k-mesh for the density of states): 10 s on 16 vCPUs (AMD EPYC)."]}}